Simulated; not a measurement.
{"material": "amorphous SiO₂/largely crystalline HfO₂ with an oxide layer of 75% Ga and 25% Tl", "family": "dipole layers between amorphous silica and largely crystalline hafnia", "design": {"dopant": "Tl", "codopant": "Ga", "share": 75}, "added_cations_1e14_per_cm2": {"Ga": 5.44, "Tl": 1.81}, "method": "Learned potentials made this structure. NEP89 quenched the two films, and PET-MAD relaxed them, and then, with every mass set to 25 u, melted the middle of the stack at 5000 K, held it at 3200 K for 4.5 ps, cooled it to 1400 K in 9 ps and then to 100 K, and relaxed it. r²SCAN at 500 eV (PAW, Γ point, dipole correction) then relaxed it for up to 12 steps, towards 0.12 eV/Å. Atoms tagged 0 stayed where the potentials put them, and those tagged 2 moved as one body. The undoped stacks' and crystalline oxides' values were calculated beforehand in the DFT code, with the same PAW files. A threshold shift is the vacuum step of a blank, which is the same stack with a layer of HfO₂, less this stack's.", "check_against_measurements": "This method missed its check: for six elements, differences between mean shifts were 0.32 V off, where 0.25 was allowed and predicting no change gives 0.44. That supports a large change's direction, and not its size. The other quantities are unchecked. No measured shift was compared for Ga. No measured shift was compared for Tl.", "limits": "There is no silicon channel, gate metal or fixed charge, and the layer was put at the interface by hand. The potentials have no explicit long-range electrostatics. PET-MAD's energies favour large dipoles more than r²SCAN's do, so it probably exaggerates differences between layers. The slab's free faces can set its gap. The melt's height is fixed by an assumed volume for each oxide, which the added thickness mostly repeats.", "note": "This is one small glass. Its step scatters from glass to glass by 0.6 to 1.2 V, depending on the layer, so only the mean of many is a prediction. A state's shares are as the DFT code divides it among the atoms, and another division would give other shares.", "zero_of_the_shifts": "The blank only adds HfO₂ to HfO₂, which should shift nothing, yet its vacuum step lies 0.26 ± 0.05 V from that of the stack with no layer, for an unknown cause. So the zero of these shifts is unsure by about that much, and those from the blank were mostly more negative than the measured ones.", "threshold_shift_of_all_cells_V": {"mean": -0.435, "standard_error": 0.077, "cells": 125, "mean_from_the_stack_with_no_layer": -0.174}, "r2SCAN": {"vacuum_step_hafnia_less_silica_eV": -0.019, "slab_gap_eV": 3.5, "highest_filled_state_shares": {"Si": 0.0, "O": 0.94, "Hf": 0.02, "Ga": 0.02, "Tl": 0.01}, "lowest_empty_state_shares": {"Si": 0.15, "O": 0.51, "Hf": 0.0, "Ga": 0.29, "Tl": 0.05}, "threshold_shift_V": -1.894, "largest_force_left_eV_per_angstrom": 0.109, "dopants": {"Ga": {"effective_coordination_number": 3.7, "oxygen_bond_angstrom": 1.863, "share_of_its_oxygens_on_Si": 0.37, "share_of_its_oxygens_on_Hf": 0.74}, "Tl": {"effective_coordination_number": 6.1, "oxygen_bond_angstrom": 2.827, "share_of_its_oxygens_on_Si": 0.71, "share_of_its_oxygens_on_Hf": 0.36}}, "Si_O_Si_bridges": 41, "oxygens_on_one_Si": 14, "O_O_bonds": 0}, "structure_from_the_learned_potentials": {"cell_angstrom": [10.5, 10.5, 29.0], "elements": "Si Si O O O O Si Si O Si Si Si O O Si O O O O O Si Si Si O Si Si O O Si Si O Si O O O O O Si Si O O O O O O O O O O O Si O Si O O O Si O O O Si O O O O O O O O Si Si O O O O O O O O Hf Hf O Hf Hf O O Hf O O Hf Hf O O O Hf O O O O O O O Hf O O Hf Hf Hf Hf O O Hf Hf O O O Hf Hf O O O O O O Hf O O Hf Hf O O O O Hf O O Hf O O O Hf O Hf O O Ga O Ga Tl Ga O Ga O O O O Ga O Ga Tl O O", "tags": "010100010111011111010101011000001110111100011011101101011010000110011010122222112222222112211212121211111112222112212221112122121212211111221111111111111111111111", "positions_angstrom": [[0.085, 1.847, 6.412], [1.005, 8.062, 9.388], [5.733, 1.923, 9.074], [3.389, 2.958, 12.384], [9.48, 2.924, 5.78], [9.494, 8.159, 6.352], [8.336, 3.964, 6.407], [1.609, 8.339, 12.339], [6.788, 7.422, 6.122], [2.881, 2.094, 11.098], [6.846, 1.495, 10.235], [4.427, 9.24, 18.89], [6.843, 3.628, 5.833], [1.586, 6.953, 13.146], [4.236, 7.105, 12.857], [3.451, 0.611, 10.925], [5.85, 7.138, 12.509], [8.203, 9.885, 13.317], [8.656, 5.58, 6.303], [0.223, 9.09, 12.853], [0.212, 9.227, 6.703], [0.241, 3.344, 11.432], [4.4, 2.756, 8.679], [9.448, 3.142, 12.396], [8.275, 7.118, 6.784], [8.762, 7.463, 9.892], [1.454, 8.698, 10.779], [4.267, 8.167, 5.34], [3.259, 9.254, 6.091], [3.869, 7.798, 8.459], [1.657, 8.867, 5.979], [5.261, 3.991, 6.094], [7.413, 2.9, 14.087], [7.743, 6.525, 10.732], [2.928, 4.584, 14.291], [4.216, 2.88, 5.469], [3.429, 8.49, 12.299], [7.808, 9.664, 14.941], [7.374, 6.5, 12.35], [3.457, 3.131, 9.919], [1.594, 2.156, 5.863], [10.28, 0.24, 6.216], [2.362, 7.375, 8.887], [4.727, 8.195, 9.782], [4.227, 5.797, 16.863], [8.092, 7.309, 8.404], [8.337, 1.579, 9.533], [1.243, 2.064, 11.154], [6.958, 2.605, 11.446], [3.715, 9.208, 7.661], [7.838, 3.352, 12.628], [8.915, 8.789, 10.86], [5.203, 6.975, 6.019], [7.388, 4.921, 12.581], [8.313, 3.641, 7.988], [8.556, 7.362, 13.019], [9.135, 8.838, 12.523], [0.012, 2.103, 8.013], [10.307, 6.988, 9.629], [4.516, 6.73, 7.459], [3.172, 1.799, 6.14], [5.078, 5.465, 5.394], [3.427, 1.845, 7.751], [1.274, 4.459, 12.046], [10.039, 3.681, 9.994], [3.462, 0.288, 5.583], [4.916, 3.97, 7.706], [6.485, 8.728, 15.121], [6.314, 0.048, 10.741], [9.313, 2.744, 8.881], [2.783, 4.451, 12.712], [0.502, 9.185, 8.321], [7.465, 0.904, 18.358], [4.433, 4.219, 21.847], [1.956, 2.464, 23.605], [4.765, 5.969, 23.658], [10.015, 2.462, 23.659], [1.956, 5.966, 23.605], [4.356, 0.351, 18.506], [5.513, 7.237, 16.024], [3.322, 9.466, 22.132], [7.205, 9.468, 23.603], [5.91, 7.715, 23.233], [0.658, 4.211, 23.234], [4.432, 0.717, 21.848], [1.905, 7.717, 21.646], [0.658, 7.712, 23.233], [9.408, 6.076, 16.08], [9.783, 0.505, 17.349], [0.661, 0.712, 23.234], [8.573, 9.465, 22.131], [6.917, 7.102, 17.552], [3.984, 7.16, 14.473], [9.685, 0.713, 21.847], [0.564, 2.047, 16.944], [7.155, 7.712, 21.646], [1.082, 5.834, 19.478], [1.956, 9.464, 23.605], [0.305, 3.867, 17.869], [7.207, 5.968, 23.606], [5.24, 2.886, 16.132], [1.418, 7.913, 18.134], [3.589, 3.987, 16.078], [0.629, 1.892, 19.228], [1.537, 8.6, 15.518], [0.146, 7.647, 19.726], [4.593, 4.194, 19.618], [3.321, 5.968, 22.132], [5.908, 0.715, 23.234], [4.764, 9.465, 23.658], [7.203, 2.464, 23.603], [0.168, 9.118, 16.88], [7.573, 7.744, 19.326], [10.016, 5.963, 23.656], [1.905, 4.215, 21.648], [9.371, 8.095, 18.24], [8.572, 2.462, 22.133], [8.572, 5.963, 22.131], [4.762, 2.469, 23.66], [6.269, 5.119, 19.28], [0.488, 9.786, 19.723], [2.337, 2.468, 16.176], [9.683, 4.211, 21.848], [4.171, 8.129, 17.754], [3.322, 2.468, 22.131], [7.155, 0.714, 21.647], [3.052, 2.52, 20.052], [5.907, 4.216, 23.235], [7.165, 2.46, 15.948], [7.152, 4.217, 21.649], [8.686, 2.56, 20.023], [1.905, 0.718, 21.647], [9.683, 7.714, 21.844], [2.756, 6.442, 18.162], [1.74, 0.177, 17.431], [3.636, 5.965, 19.999], [2.125, 0.475, 19.376], [2.981, 4.216, 18.242], [4.434, 7.717, 21.845], [10.015, 9.463, 23.658], [9.243, 0.67, 19.289], [8.824, 6.347, 20.033], [1.392, 3.83, 19.55], [3.23, 9.281, 20.005], [7.372, 0.589, 15.557], [2.046, 6.976, 14.942], [8.457, 9.447, 20.099], [4.655, 9.782, 10.713], [5.554, 5.333, 10.062], [0.034, 4.735, 16.223], [7.776, 3.87, 17.384], [7.407, 3.642, 19.25], [6.501, 5.734, 15.322], [3.722, 5.705, 12.128], [5.82, 2.576, 19.677], [5.916, 9.18, 19.525], [6.047, 0.757, 19.444], [10.025, 3.038, 15.583], [7.777, 5.64, 16.638], [3.618, 0.199, 15.687], [9.151, 9.068, 15.594], [1.721, 5.688, 16.267]]}, "structure_after_r2SCAN": {"cell_angstrom": [10.5, 10.5, 29.0], "elements": "Si Si O O O O Si Si O Si Si Si O O Si O O O O O Si Si Si O Si Si O O Si Si O Si O O O O O Si Si O O O O O O O O O O O Si O Si O O O Si O O O Si O O O O O O O O Si Si O O O O O O O O Hf Hf O Hf Hf O O Hf O O Hf Hf O O O Hf O O O O O O O Hf O O Hf Hf Hf Hf O O Hf Hf O O O Hf Hf O O O O O O Hf O O Hf Hf O O O O Hf O O Hf O O O Hf O Hf O O Ga O Ga Tl Ga O Ga O O O O Ga O Ga Tl O O", "tags": "010100010111011111010101011000001110111100011011101101011010000110011010122222112222222112211212121211111112222112212221112122121212211111221111111111111111111111", "positions_angstrom": [[0.085, 1.847, 6.412], [1.011, 8.067, 9.391], [5.733, 1.923, 9.074], [3.401, 2.98, 12.384], [9.48, 2.924, 5.78], [9.494, 8.159, 6.352], [8.336, 3.964, 6.407], [1.644, 8.34, 12.338], [6.788, 7.422, 6.122], [2.895, 2.103, 11.109], [6.849, 1.496, 10.234], [4.5, 9.235, 18.886], [6.843, 3.628, 5.833], [1.627, 6.95, 13.133], [4.273, 7.104, 12.857], [3.48, 0.624, 10.949], [5.884, 7.122, 12.488], [8.237, 9.875, 13.306], [8.656, 5.58, 6.303], [0.256, 9.088, 12.838], [0.212, 9.227, 6.703], [0.256, 3.344, 11.424], [4.4, 2.756, 8.679], [9.466, 3.127, 12.383], [8.275, 7.118, 6.784], [8.775, 7.451, 9.892], [1.481, 8.703, 10.775], [4.267, 8.167, 5.34], [3.259, 9.254, 6.091], [3.869, 7.798, 8.459], [1.657, 8.867, 5.979], [5.261, 3.991, 6.094], [7.451, 2.852, 14.084], [7.777, 6.499, 10.737], [2.918, 4.609, 14.285], [4.216, 2.88, 5.469], [3.462, 8.494, 12.292], [7.857, 9.642, 14.934], [7.413, 6.482, 12.358], [3.458, 3.132, 9.916], [1.594, 2.156, 5.863], [10.28, 0.24, 6.216], [2.362, 7.375, 8.887], [4.729, 8.198, 9.778], [4.283, 5.796, 16.845], [8.092, 7.309, 8.404], [8.337, 1.579, 9.523], [1.257, 2.066, 11.156], [6.97, 2.61, 11.438], [3.715, 9.208, 7.661], [7.859, 3.332, 12.634], [8.927, 8.778, 10.856], [5.203, 6.975, 6.019], [7.414, 4.904, 12.589], [8.313, 3.641, 7.988], [8.607, 7.34, 13.011], [9.168, 8.826, 12.521], [0.012, 2.103, 8.013], [10.322, 6.983, 9.627], [4.516, 6.73, 7.459], [3.172, 1.799, 6.14], [5.078, 5.465, 5.394], [3.427, 1.845, 7.751], [1.289, 4.472, 12.016], [10.048, 3.682, 9.986], [3.462, 0.288, 5.583], [4.916, 3.97, 7.706], [6.554, 8.68, 15.081], [6.319, 0.048, 10.736], [9.313, 2.744, 8.881], [2.789, 4.47, 12.708], [0.502, 9.185, 8.321], [7.537, 0.882, 18.362], [4.502, 4.2, 21.837], [2.025, 2.444, 23.595], [4.834, 5.949, 23.649], [10.084, 2.442, 23.65], [2.025, 5.947, 23.596], [4.427, 0.344, 18.512], [5.585, 7.211, 16.026], [3.391, 9.446, 22.122], [7.274, 9.448, 23.594], [5.979, 7.695, 23.224], [0.728, 4.192, 23.224], [4.502, 0.697, 21.838], [1.974, 7.697, 21.636], [0.727, 7.693, 23.223], [9.445, 6.065, 16.099], [9.849, 0.505, 17.33], [0.73, 0.692, 23.225], [8.642, 9.445, 22.122], [6.98, 7.085, 17.547], [4.032, 7.158, 14.466], [9.754, 0.694, 21.837], [0.627, 2.045, 16.916], [7.224, 7.693, 21.636], [1.162, 5.83, 19.479], [2.025, 9.444, 23.595], [0.371, 3.861, 17.857], [7.276, 5.948, 23.596], [5.272, 2.894, 16.115], [1.488, 7.908, 18.134], [3.622, 3.989, 16.073], [0.71, 1.884, 19.195], [1.598, 8.597, 15.5], [0.214, 7.633, 19.725], [4.666, 4.175, 19.614], [3.39, 5.949, 22.122], [5.977, 0.695, 23.224], [4.833, 9.445, 23.649], [7.272, 2.444, 23.594], [0.234, 9.112, 16.88], [7.648, 7.738, 19.314], [10.085, 5.943, 23.647], [1.974, 4.196, 21.639], [9.441, 8.096, 18.228], [8.641, 2.442, 22.123], [8.641, 5.944, 22.122], [4.831, 2.449, 23.65], [6.347, 5.082, 19.252], [0.565, 9.78, 19.693], [2.407, 2.452, 16.153], [9.752, 4.191, 21.838], [4.247, 8.13, 17.741], [3.391, 2.448, 22.122], [7.224, 0.695, 21.638], [3.12, 2.514, 20.038], [5.976, 4.197, 23.225], [7.18, 2.421, 15.952], [7.221, 4.197, 21.639], [8.767, 2.545, 20.014], [1.974, 0.698, 21.637], [9.752, 7.694, 21.835], [2.833, 6.45, 18.162], [1.81, 0.17, 17.407], [3.722, 5.944, 19.987], [2.203, 0.468, 19.356], [3.05, 4.212, 18.225], [4.503, 7.697, 21.835], [10.084, 9.443, 23.649], [9.319, 0.656, 19.273], [8.898, 6.342, 20.018], [1.463, 3.826, 19.536], [3.299, 9.255, 19.992], [7.389, 0.551, 15.56], [2.095, 6.966, 14.938], [8.535, 9.431, 20.09], [4.663, 9.775, 10.736], [5.572, 5.31, 10.097], [0.097, 4.746, 16.228], [7.832, 3.814, 17.372], [7.471, 3.599, 19.246], [6.554, 5.7, 15.317], [3.749, 5.71, 12.118], [5.889, 2.544, 19.686], [5.989, 9.169, 19.521], [6.129, 0.729, 19.467], [10.132, 3.059, 15.544], [7.821, 5.595, 16.65], [3.689, 0.181, 15.691], [9.219, 9.077, 15.573], [1.775, 5.7, 16.281]]}, "run_times": ["melt and quench of 2 cells with the learned potential PET-MAD, 64 runs (162 atoms): 3,101 to 7,456 s each on 4 vCPUs (AMD EPYC, Intel Xeon).", "r²SCAN relaxation, 126 runs (162 atoms): 112 to 1,014 s each on 16 vCPUs (AMD EPYC, Intel Xeon).", "HSE06 single point, 4 runs (162 atoms): 435 to 557 s each on 16 vCPUs (AMD EPYC)."]}